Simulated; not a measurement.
{"formula": "Ga2GeS", "space_group": "I-42d", "property": "Seebeck coefficient against doping and temperature", "of": {"carriers": "holes"}, "method": {"name": "Boltzmann equation at a constant relaxation time, on HSE06's bands with spin–orbit coupling, as our own script fitted them to its levels and r²SCAN's", "program": "The DFT code and BoltzTraP2 26.3.1"}, "notes": ["BoltzTraP2 interpolated the bands from 294 k-points that symmetry leaves distinct, and misses further points near the edges by about 2 meV.", "Each mass is that of one parabolic band with as many holes and the same conductivity or Seebeck coefficient.", "The values without an axis are for grains of all orientations side by side.", "While one sign of carrier conducts, the coefficient depends on how the relaxation time changes with energy, and not on its length. The second set of values has scattering in proportion to the density of states, which in doped crystals missed measurements by more, nearly always falling short, and sometimes had the wrong sign.", "Doping only moves the Fermi level in the static crystal's bands, which is crude at 10²¹ per cm³. Phonon drag and polarons are left out, and whether the crystal can be so doped or so heated isn't calculated.", "The remaining notes are on the crystal's structure and ground state.", "The gap in r²SCAN is typically 20 to 30% too narrow, by our tests."], "caution": "Some of these results are doubtful; see the notes after them.", "structure": {"cell": {"a": 5.582, "c": 11.331}, "sites": [["Ga", "8d", 0.2438, 0.25, 0.125], ["Ge", "4a", 0, 0, 0], ["S", "4b", 0, 0, 0.5]], "relaxed_in": "r²SCAN", "starting_structure": "a calculated one from the Alexandria database"}, "values": {"net_doping_per_cm3": [1e+18, 1e+19, 1e+20, 1e+21], "seebeck_coefficient_microvolt_per_K": {"300 K": [588, 395, 228, 89], "600 K": [719, 521, 327, 148], "900 K": [772, 573, 376, 186]}, "seebeck_coefficient_with_scattering_by_density_of_states_microvolt_per_K": {"300 K": [455, 262, 106, 57], "600 K": [608, 411, 227, 96], "900 K": [680, 492, 299, 135]}, "seebeck_coefficient_by_axis_microvolt_per_K": {"a": {"300 K": [592, 398, 230, 88], "600 K": [718, 520, 326, 145], "900 K": [769, 571, 373, 183]}, "c": {"300 K": [581, 388, 225, 93], "600 K": [721, 524, 330, 154], "900 K": [777, 578, 381, 192]}}, "conductivity_over_relaxation_time_1e18_per_ohm_m_s": {"300 K": [0.036, 0.36, 3.4, 32], "600 K": [0.032, 0.32, 3.1, 29], "900 K": [0.029, 0.29, 2.9, 27]}, "conductivity_over_relaxation_time_by_axis_1e18_per_ohm_m_s": {"a": {"300 K": [0.035, 0.35, 3.4, 32], "600 K": [0.031, 0.31, 3.1, 29], "900 K": [0.028, 0.28, 2.8, 26]}, "c": {"300 K": [0.039, 0.38, 3.5, 33], "600 K": [0.033, 0.33, 3.3, 31], "900 K": [0.03, 0.3, 3.0, 29]}}, "undoped_seebeck_coefficient_microvolt_per_K": {"900 K": -646}, "undoped_seebeck_coefficient_with_scattering_by_density_of_states_microvolt_per_K": {"900 K": -804}, "undoped_seebeck_coefficient_by_axis_microvolt_per_K": {"a": {"900 K": -645}, "c": {"900 K": -648}}, "undoped_conductivity_over_relaxation_time_1e18_per_ohm_m_s": {"900 K": 0.00059}, "undoped_conductivity_over_relaxation_time_by_axis_1e18_per_ohm_m_s": {"a": {"900 K": 0.00058}, "c": {"900 K": 0.00062}}, "undoped_carriers_of_each_sign_per_cm3": {"900 K": 2600000000000000.0}, "fermi_level_below_the_valence_band_top_eV": {"300 K": [-0.1, -0.04, 0.03, 0.14], "600 K": [-0.28, -0.16, -0.03, 0.12], "900 K": [-0.48, -0.3, -0.12, 0.08]}, "conductivity_mass_in_electron_masses": {"300 K": [0.77, 0.78, 0.83, 0.88], "600 K": [0.88, 0.89, 0.9, 0.96], "900 K": [0.98, 0.98, 0.99, 1.0]}, "seebeck_mass_in_electron_masses": {"300 K": [2.1, 2.2, 2.6, 3.2], "600 K": [2.9, 2.9, 2.9, 3.0], "900 K": [2.9, 2.9, 2.9, 2.8]}, "highest_power_factor_over_relaxation_time_1e10_W_per_m_K2_s": {"300 K": 29, "600 K": 65, "900 K": 93}, "doping_at_that_power_factor_per_cm3": {"300 K": 5e+20, "600 K": 9e+20, "900 K": 1e+21}, "seebeck_coefficient_at_that_power_factor_microvolt_per_K": {"300 K": 130, "600 K": 156, "900 K": 186}, "gap_of_these_bands_eV": 1.54}, "ground_state": {"method": "r²SCAN", "program": "dft", "energy_above_hull_meV_per_atom": 11, "magnetic_order": "none"}, "notes_on_the_results": {"notes": ["The bands are r²SCAN's, corrected by a fit to HSE06's own levels at 40 k-points. Near the edges the fit misses a point that is left out of it by about 3 meV, on average.", "The bands have a gap of 1.54 eV, against a gap of 1.16 eV in r²SCAN with spin–orbit coupling.", "Within 0.3 eV of their top, the valence bands have maxima at Γ (one valley), at a point near k = (0.29, 0.29, 0) (4 valleys, 0.07 eV lower), at Γ (one valley, 0.07 eV lower), at Γ (one valley, 0.22 eV lower) and further off at other points. Here k is in the reciprocal axes of the conventional cell. Valleys with a barrier of under 15 meV between them count as one.", "At 900 K and light doping, the undoped crystal's own electrons and holes shrink the second set's values, which then hang on the gap.", "The undoped values hang on the gap, and the coefficient above all on the assumption that electrons and holes have the same relaxation time. At 900 K they hold only for a perfect crystal, since a real one's defects can outnumber so few carriers. At 900 K the coefficient can be tens of μV/K off, since the sums count no state over 18 kT from the Fermi level. At 300 and 600 K the gap is too wide for the sums to give them.", "The highest power factor is sought among the dopings of 10¹⁷ to 10²¹ per cm³ that give the coefficient the carriers' own sign, and leave the Fermi level within 0.5 eV of the gap. At 900 K it is still rising at one of those limits."], "on_the_method": {"known_error": "In our only tests with gaps over 1 eV in r²SCAN, on three oxides and TiCoSb, whose gaps reach 2.2 eV, it fell short of all 14 measured coefficients, typically by a third."}}, "run_times": {"this_property": ["r²SCAN+SOC single point with band energies, 5 runs (8 atoms, 75 k-points): from 11 s (bands at 16 k-points) to 30 s (bands at 83 k-points) on 16 vCPUs (AMD EPYC), summing to 1.9 min.", "r²SCAN+SOC single point with band energies (8 atoms, 75 k-points, bands at 6 k-points): 22 s on 4 vCPUs (AMD EPYC).", "Gaussian-process model of a hybrid's correction to the bands, 3 runs: 2 to 3 s each on 4 vCPUs (AMD EPYC), summing to 7 s.", "HSE06+SOC single point with band energies, 2 runs (8 atoms, 3×3×3 k-mesh, light settings): 2.3 min (bands at 15 k-points) and 3.2 min (bands at 19 k-points) on 16 vCPUs (AMD EPYC).", "BoltzTraP2, band interpolation and Boltzmann transport (8 atoms, 14 bands, 294 irreducible k-points): 19 s on 4 vCPUs (AMD EPYC).", "BoltzTraP2, band interpolation and search for valleys (8 atoms, 14 bands, 294 irreducible k-points): 16 s on 4 vCPUs (AMD EPYC).", "Together these used 2.0 vCPU-hours."]}}